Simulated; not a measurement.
{"formula": "Ti2Ru3As2", "space_group": "R3m", "property": "point defect", "of": {"defect": "P on As's site", "site": ["As", "3a", 0, 0, 0.2523]}, "method": {"name": "HSE06 supercell at one k-point, with the atoms held where r²SCAN left them after a search in PBEsol, and corrected for its size", "program": "VASP 6.6.1, with our DFT code for the band gap and the permittivities, and pydefect 0.10.1 for the correction"}, "notes": ["VASP then ran HSE06 on one of the defect's structures and on the perfect cell, with the atoms held. Those are the states that were stable in r²SCAN or might become so, and the hybrid hasn't tested any other charge. The valence-band top is the perfect cell's highest level, moved by r²SCAN's step from its k-point to the true top, and the gap of 0.9 eV is HSE06's by our DFT code.", "An electron that might trap itself beside it wasn't sought. Only the nearest neighbours are listed, so longer bonds may be left out."], "structure": {"cell": {"a": 4.211, "c": 20.565}, "sites": [["Ti", "3a", 0, 0, 0], ["Ti", "3a", 0, 0, 0.4889], ["Ru", "3a", 0, 0, 0.1227], ["Ru", "3a", 0, 0, 0.6173], ["Ru", "3a", 0, 0, 0.8719], ["As", "3a", 0, 0, 0.2523], ["As", "3a", 0, 0, 0.7403]], "relaxed_in": "r²SCAN", "starting_structure": "a calculated one from the Open Quantum Materials Database"}, "values": {"host_band_gap_eV": 0.89, "stable_charges": [0], "transition_levels": []}, "ground_state": {"method": "r²SCAN", "program": "our DFT code", "energy_above_hull_meV_per_atom": 29, "magnetic_order": "none"}, "notes_on_the_results": {"notes": ["Charges from +2 to −2 were calculated, in a supercell of 77 atoms whose images lie 11.1 Å apart. There, at one mean-value k-point, away from Γ, VASP relaxed 16 defect structures with PBEsol, and then, with r²SCAN, the best at each charge that the defect held. A relaxation stops, often at its first step in the second functional, once it is predicted to gain under 4 meV more in the first or 8 meV in the second, and that gain is counted. One that runs out of steps may have up to 50 meV left. The size correction (after Kumagai and Oba) uses a static permittivity of 49 to 54 by axis. Of two sites it is on the one that is lowest at a charge of 0, by 0.31 eV in PBEsol. Its other charges were started only there, and on another site its levels may differ.", "The defect is neutral at every Fermi level, with no level found in the gap. No positive state was found to be stable in the gap. No negative state was found to be stable in the gap.", "Counting from the valence-band top, the study from r²SCAN's energies, in the same gap, has no level in the gap.", "At a charge of 0, it has 7 Ru at 2.47 to 2.60 Å and 3 Ti at 2.95 Å, where As had 7 Ru at 2.52 to 2.67 Å and 3 Ti at 2.95 Å.", "The remaining notes are on the crystal's structure and ground state.", "At its size, the gap in r²SCAN is typically 20 to 40% too narrow, by our tests, and can be under half the real one."], "on_the_method": {"known_error": "This sort of defect wasn't checked systematically, but donors' levels deeper than 0.1 eV were 0.3 eV from measured ones on average, and anion vacancies' 0.5 eV."}}, "run_times": {"this_property": ["Our DFT code, r²SCAN single point (7 atoms, 108 k-points): 7 s on 4 vCPUs (Intel Xeon).", "Our DFT code, HSE06 single point with band energies (7 atoms, 196 k-points, bands at 2 k-points): 60 s on 16 vCPUs (Intel Xeon).", "Our DFT code, r²SCAN single point with band energies (7 atoms, 196 k-points, bands at 4 k-points): 10 s on 4 vCPUs (Intel Xeon).", "Our DFT code, r²SCAN DFPT Γ-point phonons, permittivity and Born charges with their ground state (7 atoms, 392 k-points, further k-points of its own for the field's response): 32 s on 16 vCPUs (AMD EPYC).", "pydefect, finite-size charge corrections, 12 runs: 2 to 3 s each on 4 vCPUs (AMD EPYC), summing to 29 s.", "Its runs, timed or not, include those on the perfect crystal, and the semilocal search for the defect's structures."]}}